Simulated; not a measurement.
{"formula": "RbNiCr2O8", "space_group": "P-3", "property": "magnetic ground state among collinear orders", "method": {"name": "r²SCAN+U (U = 2.4 eV on Ni and 1 eV on Cr)", "program": "dft", "known_error": "On oxides and halides with a U in our tests, it told rightly whether a magnet has a net moment or is an antiferromagnet in 158 of 184, missed measured ordered moments by 0.3 μB on average, and gave an order to 10 of 11 that really have none. Its competing phases and elements may have used any of our builds. Put on one zero, their energies agreed within 0.13 meV per atom in nine of ten, but about one magnetic run in fifty ended in another state."}, "notes": ["The moments are spins alone, and a site's is that within a sphere whose radius is about 0.4 of its atom's shortest bond.", "A label such as O2 counts that element's sites, in the structure's order.", "In our tests on oxides, the gap in r²SCAN with a U missed measured ones by 0.5 eV on average, and was about as often too wide as too narrow."], "caution": "Some of these results are doubtful; see the notes after them.", "structure": {"cell": {"a": 5.053, "c": 7.911}, "sites": [["Rb", "1a", 0, 0, 0], ["Ni", "1b", 0, 0, 0.5], ["Cr", "2d", "1/3", "2/3", 0.2921], ["O", "2d", "1/3", "2/3", 0.0892], ["O", "6g", 0.0515, 0.3299, 0.3549]], "relaxed_in": "r²SCAN+U (U = 2.4 eV on Ni and 1 eV on Cr)", "starting_structure": "a calculated one from the Alexandria database"}, "values": {"magnetic_order": "ferromagnetic", "kind_of_order_is_decided_in_this_method": false, "net_moment_μB_per_formula_unit": 1.0, "magnetisation_T": 0.067, "site_moments_μB": {"Ni": 1.04, "Cr": 0.06, "O2": [0.01, -0.05]}, "list_of_orders_from_another_structure_or_filling": [{"order": "parallel spins (1.3 μB on Ni)", "energy_meV_per_magnetic_atom": 0}, {"order": "spins opposed in none of the Ni–Ni pairs at 5.02 Å and all at 8.00 Å (1.3 μB on Ni)", "energy_meV_per_magnetic_atom": 0.3}, {"order": "spins opposed in 1/3 of the Ni–Ni pairs at 5.02 Å and all at 8.00 Å (1.3 μB on Ni)", "energy_meV_per_magnetic_atom": 19.1}, {"order": "spins opposed in 2/3 of the Ni–Ni pairs at 5.02 Å and all at 8.00 Å", "energy_meV_per_magnetic_atom": 24}]}, "ground_state": {"method": "r²SCAN+U", "program": "dft", "energy_above_hull_meV_per_atom": 72}, "notes_on_the_results": {"notes": ["By their coarse meshes of k-points, the list's energies can be several meV off.", "The runs in the list of orders had another structure, spin state or filling of the orbitals than the ground state, so their energies don't measure the coupling of its spins.", "The magnetic order is undecided, since the lowest states are too close to rank with confidence. One of them has opposed spins and no net moment, and the values are for another.", "No state is clearly lower than this one, of those found from 20 collinear starts. The list's distances and energies, per Ni, are from rougher runs with fewer k-points, on the structure to which parallel spins first relaxed. With the two compared states relaxed and with the full k-points, the best other state (spins opposed in 2/3 of the pairs at 5.02 Å and all at 8.00 Å) lies 0.7 meV per Ni lower. That is so slight that parallel spins are shown by convention. The list leaves out further states, from +32 up. In the list, the states at 0, +0.3 and +19.1 are metals.", "Parallel spins gain 136 meV per Ni on leaving the crystal's symmetry, under which the electrons share a degenerate level's orbitals equally. That comes from filling some of those orbitals rather than others, together with the distortion, and mostly from the filling if the atoms hardly move.", "A distortion to a lower symmetry strains the crystal by up to 2.4% and shifts atoms by up to 0.09 Å, which is averaged out in the structure that is given. Before that averaging, Ni has 6 O (4 at 1.87 and 2 at 2.06 Å).", "The electrons with a U may settle in several states, and this is the lowest that a search found in this cell."]}}